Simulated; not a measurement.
{"formula": "Zr4Mo2Sn3C3", "space_group": "C2/c", "property": "Mössbauer parameters", "of": {"nucleus": "119Sn"}, "method": {"name": "r²SCAN", "program": "dft", "known_error": "In our tests its isomer shifts missed 27 measured ones by 0.12 mm/s on average, and its splittings were typically a quarter off, and too large for tin(II)."}, "notes": ["The parameters are for atoms at rest. Velocities are for the γ ray of 23.87 keV. The splitting has the sign of eQVzz, for the excited level's tabulated quadrupole moment Q of −132 mb (Stone, IAEA, INDC(NDS)-0833, 2021). A site's number counts its element's sites in the structure's order.", "The isomer shift is against CaSnO₃ or SnO₂, from the density at the nucleus by a straight line that is fitted to the measured shifts of 27 sites. How well it ranks similar crystals hasn't been tested.", "Spin–orbit coupling is left out, which can move the gradients at and beside Sn. In our tests it moved some heavy elements' by next to nothing, and Bi's in Bi₂Se₃ by over half.", "The remaining notes are on the crystal's structure and ground state.", "r²SCAN puts grey tin, the reference for Sn, about 0.1 eV per atom too far below white tin, the metal (against the real difference in Mehl et al., arXiv:2010.07168). So a metal's formation energy can be about 0.1 eV too high for each Sn atom, as our fit to measured intermetallics also finds, with a wide scatter. That changes its energy above the hull only where elemental Sn is a competing phase."], "values": {"sites": {"Sn1": {"isomer_shift_mm_per_s": 1.99, "quadrupole_splitting_mm_per_s": 1.97, "Vzz_1e21_V_per_m2": -23.7, "asymmetry": 0.0, "Vzz_axis": "at 35° to its shortest bond (to Mo)"}, "Sn2": {"isomer_shift_mm_per_s": 2.01, "quadrupole_splitting_mm_per_s": 2.08, "Vzz_1e21_V_per_m2": -25.1, "asymmetry": 0.01, "Vzz_axis": "at 36° to its shortest bond (to Mo)"}}, "mean_isomer_shift_mm_per_s": 2.0}, "structure": {"cell": {"a": 9.939, "b": 5.751, "c": 14.454, "beta": 103.4}, "sites": [["Zr", "8f", 0.113, 0.0814, 0.089], ["Zr", "8f", 0.219, 0.0848, 0.4112], ["Mo", "8f", 0.061, 0.4132, 0.924], ["Sn", "4e", 0, 0.8885, 0.25], ["Sn", "8f", 0.1537, 0.4312, 0.2496], ["C", "4c", 0.25, 0.25, 0], ["C", "8f", 0.0814, 0.2559, 0.5]], "relaxed_in": "r²SCAN", "starting_structure": "a calculated one from the Open Quantum Materials Database"}, "ground_state": {"method": "r²SCAN", "program": "dft", "energy_above_hull_meV_per_atom": 76, "magnetic_order": "none"}, "notes_on_the_results": {"notes": ["By Löwdin's projections, Sn1's valence shell holds 1.40 s and 2.84 p electrons, of which the p orbital along the axis of Vzz holds 1.15 electrons, and the two across it 0.84 each on average; Sn2's valence shell holds 1.40 s and 2.83 p electrons, of which the p orbital along the axis of Vzz holds 1.16 electrons, and the two across it 0.83 each on average. These counts move charge from anions to cations, so they compare only between sites with like neighbours, and to about 0.03 electron. In our tests such counts followed large changes of a gradient, but not always those of about 10%. In a few test crystals an s electron was worth about +3.6 mm/s of shift, and a p electron −0.4."]}, "run_times": {"this_property": ["r²SCAN single point with electric field gradients, 2 runs (24 atoms): 23 s (243 k-points) and 43 s (484 k-points) on 16 vCPUs (Intel Xeon).", "r²SCAN single point (24 atoms, 243 k-points): 44 s on 16 vCPUs (Intel Xeon).", "Together these used 29 vCPU-minutes."]}}